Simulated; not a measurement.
{"formula": "La2Pd6Zn", "space_group": "P-3m1", "property": "electric field gradients and quadrupole couplings", "method": {"name": "r²SCAN", "program": "our DFT code", "known_error": "In our tests on 74 crystals, 83 quadrupole couplings of various elements lay typically 10% from the measured ones, and within 25% four times in five, though small ones can be far off."}, "notes": ["The gradients are for atoms at rest. Vzz is the tensor's principal value of largest size. A coupling is the size of eQVzz/h, for the isotope's tabulated quadrupole moment Q (Stone, IAEA, INDC(NDS)-0833, 2021).", "The gradient at Pd is what is left of large parts that cancel. In our repeats of gradients over 0.3 × 10²¹ V/m² that passed our other checks, our DFT code's and VASP's sizes differed by over a quarter at 3 of 36 sites of Pd and 12 of 55 of Pt."], "caution": "Some of these results are doubtful; see the notes after them.", "values": {"sites": {"La": {"Vzz_1e21_V_per_m2": -3.3, "asymmetry": 0.0, "Vzz_axis": "along c", "isotope": "139La", "quadrupole_coupling_size_MHz": 16.4, "highest_NQR_line_MHz": 3.52}, "Pd": {"Vzz_1e21_V_per_m2": -12.5, "asymmetry": 0.75, "isotope": "105Pd", "quadrupole_coupling_size_MHz": 199, "highest_NQR_line_MHz": 54.9}, "Zn": {"Vzz_1e21_V_per_m2": -5.32, "asymmetry": 0.0, "isotope": "67Zn", "quadrupole_coupling_size_MHz": 15.7, "highest_NQR_line_MHz": 4.71}}}, "structure": {"cell": {"a": 5.76, "c": 5.927}, "sites": [["La", "2d", "1/3", "2/3", 0.1935], ["Pd", "6i", 0.1717, 0.8283, 0.6888], ["Zn", "1a", 0, 0, 0]], "relaxed_in": "r²SCAN", "starting_structure": "a calculated one from the Alexandria database"}, "ground_state": {"method": "r²SCAN", "program": "our DFT code", "energy_above_hull_meV_per_atom": 19, "magnetic_order": "none"}, "notes_on_the_results": {"notes": ["At Pd and Zn, a coarser mesh of k-points may change the gradient by up to a quarter, or by 0.04 × 10²¹ V/m² where it is small."]}, "run_times": {"this_property": ["Our DFT code, r²SCAN single point with electric field gradients, 2 runs (9 atoms): 11 s (11×11×11 k-mesh) and 19 s (14×14×14 k-mesh) on 16 vCPUs (AMD EPYC)."]}}